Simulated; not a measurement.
{"formula": "CaPo", "space_group": "Fm-3m", "property": "Seebeck coefficient against doping and temperature", "of": {"carriers": "electrons"}, "method": {"name": "Boltzmann equation at a constant relaxation time, on HSE06's bands with spin–orbit coupling, as our own script fitted them to its levels and r²SCAN's", "program": "The DFT code and BoltzTraP2 26.3.1", "known_error": "In our tests on 16 doped crystals with gaps under 1 eV in r²SCAN, it missed 66 measured coefficients by 20 μV/K in the median, and nine in ten by under 70."}, "notes": ["Each mass is that of one parabolic band with as many electrons and the same conductivity or Seebeck coefficient.", "While one sign of carrier conducts, the coefficient depends on how the relaxation time changes with energy, and not on its length. The second set of values has scattering in proportion to the density of states, which in doped crystals missed measurements by more, nearly always falling short, and sometimes had the wrong sign.", "The highest power factor is sought among the dopings of 10¹⁷ to 10²¹ per cm³ that give the coefficient the carriers' own sign, and leave the Fermi level within 0.5 eV of the gap.", "Doping only moves the Fermi level in the static crystal's bands, which is crude at 10²¹ per cm³. Phonon drag and polarons are left out, and whether the crystal can be so doped or so heated isn't calculated.", "The remaining notes are on the crystal's structure and ground state.", "Nearly all the compounds of Po from which the hull is built are copies of like elements' compounds, so a missing competing phase is likelier than usual.", "Without spin–orbit coupling, the gap in r²SCAN+rVV10 of a compound of Pb, Bi or Po can be far wider than the real one, as it is in PbTe and Bi₂Te₃.", "With spin–orbit coupling a gap in r²SCAN+rVV10 is usually too narrow, so it needn't be nearer the real one than the gap without."], "structure": {"cell": {"a": 6.502}, "sites": [["Ca", "4a", 0, 0, 0], ["Po", "4b", 0.5, 0.5, 0.5]], "relaxed_in": "r²SCAN+rVV10", "starting_structure": "a calculated one from the Materials Cloud three-dimensional crystals database, as copied in the data set Massive Atomic Diversity"}, "values": {"net_doping_per_cm3": [1e+18, 1e+19, 1e+20, 1e+21], "seebeck_coefficient_microvolt_per_K": {"300 K": [-477, -281, -110, -28], "600 K": [-566, -369, -182, -56], "900 K": [-618, -422, -230, -82]}, "seebeck_coefficient_with_scattering_by_density_of_states_microvolt_per_K": {"300 K": [-434, -240, -77, -13], "600 K": [-518, -321, -138, -27], "900 K": [-565, -371, -181, -42]}, "conductivity_over_relaxation_time_1e18_per_ohm_m_s": {"300 K": [0.083, 0.83, 8.1, 66], "600 K": [0.079, 0.79, 7.8, 66], "900 K": [0.076, 0.76, 7.4, 64]}, "undoped_seebeck_coefficient_microvolt_per_K": {"600 K": -59, "900 K": -61}, "undoped_seebeck_coefficient_with_scattering_by_density_of_states_microvolt_per_K": {"600 K": 436, "900 K": 281}, "undoped_conductivity_over_relaxation_time_1e18_per_ohm_m_s": {"600 K": 5e-05, "900 K": 0.0045}, "undoped_carriers_of_each_sign_per_cm3": {"600 K": 320000000000000.0, "900 K": 3e+16}, "fermi_level_above_the_conduction_band_bottom_eV": {"300 K": [-0.08, -0.02, 0.08, 0.37], "600 K": [-0.21, -0.09, 0.05, 0.37], "900 K": [-0.37, -0.19, 0.01, 0.35]}, "conductivity_mass_in_electron_masses": {"300 K": [0.34, 0.34, 0.35, 0.42], "600 K": [0.35, 0.36, 0.36, 0.43], "900 K": [0.37, 0.37, 0.38, 0.44]}, "seebeck_mass_in_electron_masses": {"300 K": [0.88, 0.88, 0.87, 0.94], "600 K": [0.88, 0.88, 0.88, 0.94], "900 K": [0.89, 0.89, 0.89, 0.96]}, "highest_power_factor_over_relaxation_time_1e10_W_per_m_K2_s": {"300 K": 10, "600 K": 27, "900 K": 48}, "doping_at_that_power_factor_per_cm3": {"300 K": 7e+19, "600 K": 2e+20, "900 K": 4e+20}, "seebeck_coefficient_at_that_power_factor_microvolt_per_K": {"300 K": -137, "600 K": -138, "900 K": -136}, "gap_of_these_bands_eV": 1.21}, "ground_state": {"method": "r²SCAN+rVV10", "program": "dft", "energy_above_hull_meV_per_atom": 0, "magnetic_order": "none"}, "notes_on_the_results": {"notes": ["The bands are r²SCAN's, corrected by a fit to HSE06's own levels at 56 k-points. Near the edges the fit misses a point that is left out of it by about 7 meV, on average.", "The bands have a gap of 1.21 eV, against a gap of 0.97 eV in r²SCAN with spin–orbit coupling.", "Within 0.3 eV of their bottom, the conduction bands have minima at X (3 valleys). Valleys with a barrier of under 15 meV between them count as one. Where two bands cross, the interpolation can make the crossing look like a valley.", "The sums count the calculated bands' states within 1.2 eV of the band edges, with BoltzTraP2's limit on the Fermi function's argument (fd._FD_XMAX) set to 60. For the second set, our script finds the mean squared velocity at each energy in bins of 0.005 meV, on up to eight randomly shifted k-meshes.", "BoltzTraP2 interpolated the bands from 107 k-points that symmetry leaves distinct, and misses further points near the edges by about 1 meV. As a check, the sums were repeated with those further points in the interpolation, with other random shifts. That changes the given tables of Seebeck coefficients and conductivities by 2% or less, with a coefficient's size taken as at least 86 μV/K and at most 500.", "The undoped values hang on the gap, and the coefficient above all on the assumption that electrons and holes have the same relaxation time. At 600 and 900 K the two sets disagree even in its sign, so the bands alone don't settle it. At 600 and 900 K they hold only for a perfect crystal, since a real one's defects can outnumber so few carriers. At 300 K so few carriers cross the gap that they aren't given."]}, "run_times": {"this_property": ["r²SCAN single point, 2 runs (2 atoms): 1 s (5×5×5 k-mesh) and 2 s (8×8×8 k-mesh) on 4 vCPUs (Intel Xeon 6975P-C).", "r²SCAN single point with band energies, 3 runs (2 atoms, 5×5×5 k-mesh): from 2 s (bands at 6 k-points) to 3 s (bands at 13 k-points) on 4 vCPUs (Intel Xeon), summing to 8 s.", "r²SCAN+SOC single point with band energies, 6 runs (2 atoms, 5×5×5 k-mesh): from 7 s (bands at 7 k-points) to 21 s (bands at 68 k-points) on 4 vCPUs (Intel Xeon), summing to 74 s.", "Gaussian-process model of a hybrid's correction to the bands, 3 runs: 1 s each on 4 vCPUs (Intel Xeon), summing to 3 s.", "HSE06+SOC single point with band energies, 2 runs (2 atoms, 4×4×4 k-mesh, light settings): 62 s (bands at 20 k-points) and 85 s (bands at 28 k-points) on 16 vCPUs (AMD EPYC).", "BoltzTraP2, band interpolation and Boltzmann transport, 2 runs (2 atoms, 6 bands): 14 s (107 irreducible k-points) and 16 s (143 irreducible k-points) on 4 vCPUs (AMD EPYC).", "BoltzTraP2, band interpolation and search for valleys (2 atoms, 6 bands, 107 irreducible k-points): 12 s on 4 vCPUs (Intel Xeon).", "Together these used 48 vCPU-minutes."]}}